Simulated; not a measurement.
{"formula": "C20H12N4NiS8", "space_group": "P-1", "property": "orbital make-up of the electronic states", "method": {"name": "r²SCAN+rVV10, with Löwdin's projections of the states", "program": "our DFT code", "known_error": "In our tests on 61 crystals, our DFT code and VASP agreed within 0.05 eV on a centre and 1 point on a share nine times in ten, but another choice of orbitals often changes a share by 10 to 60% of itself, and typically moves a centre by 0.1 eV, or by 0.3 for an early metal's d and 0.7 for a metal's p."}, "notes": ["Our DFT code projects the states on free atoms' orbitals, made orthogonal by Löwdin's method, and our own script averages over energy, so counts and shares are approximate.", "A shell's centre is the mean energy of the middle 80% of its filled states, over all its element's atoms, and its marks are the means around their 10% and 90% points. Its count includes its share of the bonds, so a formally empty shell has one too.", "What a shell has below the lowest energy that is counted, as in the 2s bands of N, O and F, is left out, so its count can be short.", "Energies are from the Fermi level, and states are counted down to −12 eV. A shell may have gaps between its marks, so its centre is a mean and needn't be a level. Weight in a distant band can pull a mark far out, and the centre too.", "Densities of states are of both spins, and are converged to about 5%, except beside narrow peaks and in dips. Those at the Fermi level are averaged over about 0.1 eV, so beside a steep edge they take in its tail.", "The rest of the states lies in shells that aren't named, such as most elements' outer s, or in no orbital, as between the atoms. Most metals' empty p shells aren't projected on, so their neighbours' counts and shares take in part of that weight.", "The remaining notes are on the crystal's structure and ground state.", "Without a U, r²SCAN+rVV10 can turn an insulating salt or complex with moments into a metal.", "r²SCAN+rVV10 can give a metal moments that are too large, or that the real one lacks, and can choose the wrong order."], "structure": {"cell": {"a": 5.805, "b": 7.655, "c": 13.15, "alpha": 104.99, "beta": 97.08, "gamma": 95.77}, "sites": [["Ni", "1a", 0, 0, 0], ["C", "2i", 0.0501, 0.5304, 0.0533], ["C", "2i", 0.1082, 0.1077, 0.3495], ["C", "2i", 0.1196, 0.0955, 0.2415], ["C", "2i", 0.1316, 0.5968, 0.2558], ["C", "2i", 0.149, 0.621, 0.3729], ["C", "2i", 0.3147, 0.1755, 0.2116], ["C", "2i", 0.3238, 0.6782, 0.2286], ["C", "2i", 0.3944, 0.7343, 0.4175], ["C", "2i", 0.5083, 0.2769, 0.2864], ["C", "2i", 0.5057, 0.7738, 0.3226], ["N", "2i", 0.1064, 0.12, 0.4391], ["N", "2i", 0.3302, 0.6375, 0.6545], ["H", "2i", 0.0098, 0.6924, 0.4061], ["H", "2i", 0.1314, 0.49, 0.3919], ["H", "2i", 0.3275, 0.2799, 0.684], ["H", "2i", 0.3773, 0.8612, 0.4752], ["H", "2i", 0.4578, 0.08, 0.6704], ["H", "2i", 0.5058, 0.6592, 0.458], ["S", "2i", 0.0908, 0.5161, 0.846], ["S", "2i", 0.1129, 0.0199, 0.854], ["S", "2i", 0.326, 0.657, 0.0954], ["S", "2i", 0.3277, 0.1552, 0.0795]], "relaxed_in": "r²SCAN+rVV10", "starting_structure": "a measured one from the Crystallography Open Database"}, "values": {"filled_shells": {"Ni 3d": {"electrons_per_atom": 8.6, "centre_eV": -2.62, "lower_mark_eV": -4.9, "upper_mark_eV": -1.4}, "C 2p": {"electrons_per_atom": 2.6, "centre_eV": -5.83, "lower_mark_eV": -9.9, "upper_mark_eV": -2.9}, "N 2p": {"electrons_per_atom": 3.4, "centre_eV": -4.49, "lower_mark_eV": -5.7, "upper_mark_eV": -3.1}, "H 1s": {"electrons_per_atom": 0.7, "centre_eV": -5.77, "lower_mark_eV": -9.9, "upper_mark_eV": -2.8}, "S 3p": {"electrons_per_atom": 3.9, "centre_eV": -4.46, "lower_mark_eV": -8.3, "upper_mark_eV": -1.8}}, "states_at_the_fermi_level_per_eV_per_atom": 0.11, "mean_states_per_eV_per_atom_in_ranges_from_the_fermi_level": {"−1.5 to 0 eV": 0.083, "−0.3 to 0 eV": 0.074, "0 to 0.3 eV": 0.086, "0 to 1.5 eV": 0.06}, "shares_at_the_fermi_level_percent": {"S 3p": 55, "C 2p": 23, "Ni 3d": 15, "N 2p": 3, "H 1s": 2, "the rest": 2}, "states_at_the_fermi_level_per_eV_per_atom_of_its_element": {"Ni 3d": 0.78, "C 2p": 0.059, "N 2p": 0.041, "H 1s": 0.007, "S 3p": 0.36}}, "ground_state": {"method": "r²SCAN+rVV10", "program": "our DFT code", "energy_above_hull_meV_per_atom": 320, "magnetic_order": "antiferromagnetic"}, "notes_on_the_results": {"notes": ["Within 1.5 eV of the Fermi level the density of states, per eV and atom and averaged over about 0.1 eV, is highest (0.33) at the lower end of that range. Unaveraged, it is under 0.002, as in a gap or a very light band, from about −1.08 to −0.53 eV.", "The remaining notes are on the crystal's structure and ground state.", "Its volume ends 6% smaller than in the measured structure from which it began. The calculation leaves out thermal and zero-point expansion."]}, "run_times": {"this_property": ["Our DFT code, r²SCAN+rVV10 single point with density of states (90 atoms, 60 k-points, 324-point k-mesh for the density of states, spin-polarised): 13 min on 16 vCPUs (AMD EPYC)."]}}